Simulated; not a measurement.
{"formula": "Ni12Ga3Al", "space_group": "P4/mmm", "property": "plasma frequency and Fermi velocity", "method": {"name": "r²SCAN", "program": "The DFT code and BoltzTraP2 26.3.1", "known_error": "In our tests on 28 metals, its plasma frequencies missed the measured ones by 13% in the median and were mostly too high, most of all in the magnets Fe and FeSn, at 1.7 and 2.6 times the measured."}, "notes": ["BoltzTraP2 interpolated the bands from 784 irreducible k-points. The sums over the Fermi surface are at 300 K, without spin–orbit coupling. The plasma frequency is Drude's, unscreened. All electrons are taken to have one mean free path λ, which isn't calculated. Correlations that make electrons heavier are left out.", "These are the figures of the magnetic order that is given, and can change much with that order.", "The remaining notes are on the crystal's structure and ground state.", "r²SCAN can give a metal moments that are too large, or that the real one lacks, and can choose the wrong order."], "values": {"plasma_frequency_eV": 3.93, "rms_fermi_velocity_1e5_m_per_s": 3.63, "resistivity_times_mean_free_path_1e-16_ohm_m2": 12.9, "lowest_plasma_frequency_eV": 3.64, "highest_plasma_frequency_eV": 4.07, "resistivity_times_mean_free_path_along_best_axis_1e-16_ohm_m2": 12.1, "resistivity_times_mean_free_path_along_worst_axis_1e-16_ohm_m2": 15.0, "spin_polarisation_of_current_percent": 5}, "structure": {"cell": {"a": 3.535, "c": 14.145}, "sites": [["Ni", "1a", 0, 0, 0], ["Ni", "1b", 0, 0, 0.5], ["Ni", "2g", 0, 0, 0.2504], ["Ni", "4i", 0, 0.5, 0.1252], ["Ni", "4i", 0, 0.5, 0.3757], ["Ga", "1c", 0.5, 0.5, 0], ["Ga", "2h", 0.5, 0.5, 0.2502], ["Al", "1d", 0.5, 0.5, 0.5]], "relaxed_in": "r²SCAN", "starting_structure": "a calculated one from the Alexandria database"}, "ground_state": {"method": "r²SCAN", "program": "dft", "energy_above_hull_meV_per_atom": 0, "magnetic_order": "ferromagnetic"}, "notes_on_the_results": {"notes": ["The plasma frequency is 4.07 eV in the ab plane and 3.64 along c, with a root mean square of 3.93.", "The resistivity times λ is 12.1 × 10⁻¹⁶ Ω m² in the ab plane and 15.0 along c, with a harmonic mean of 12.9.", "The mean plasma frequency is 2.85 eV for the majority spin and 2.70 eV for the minority spin, which add in squares. In these sums the two spins have 0.11 and 0.39 states per eV and atom, with root-mean-square velocities of 5.71 and 2.81 × 10⁵ m/s. With one relaxation time, the current's spin polarisation is 5%, in favour of the majority spin."]}, "run_times": {"this_property": ["r²SCAN single point with band energies, 12 runs (16 atoms, 1,176 k-points, spin-polarised): from 39 s (bands at 56 k-points) to 77 s (bands at 261 k-points) on 16 vCPUs, summing to 12 min.", "BoltzTraP2, band interpolation and Boltzmann transport, 4 runs (16 atoms): from 7 s (31 bands, 128 irreducible k-points) to 12 s (31 bands, 784 irreducible k-points) on 4 vCPUs (AMD EPYC), summing to 36 s.", "Together these used 3.2 vCPU-hours."]}}